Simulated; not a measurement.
{"formula": "Mo(SO4)2", "space_group": "P-1", "property": "a calculation that gave no result", "of": {"calculation": "magnetocrystalline anisotropy", "settings": {"functional": "r2SCAN", "self-consistent": false}}, "method": {"name": "magnetocrystalline anisotropy, for the crystal as relaxed in r²SCAN+U+rVV10 (U = 2.7 eV on Mo)", "program": "dft"}, "notes": ["The remaining notes are on the crystal's structure and ground state.", "r²SCAN+U+rVV10 can choose the wrong magnetic order, or give one to a crystal that really has none.", "With a U, an order of the d orbitals can distort a crystal far more than it really does."], "caution": "The crystal's structure or ground state is in some doubt; see the notes after the results.", "structure": {"cell": {"a": 4.739, "b": 5.677, "c": 5.852, "alpha": 66.71, "beta": 80.95, "gamma": 81.1}, "sites": [["Mo", "1a", 0, 0, 0], ["S", "2i", 0.3355, 0.1943, 0.2029], ["O", "2i", 0.2197, 0.3006, 0.9454], ["O", "2i", 0.2211, 0.9353, 0.3111], ["O", "2i", 0.2527, 0.3565, 0.339], ["O", "2i", 0.3432, 0.8486, 0.8365]], "relaxed_in": "r²SCAN+U+rVV10 (U = 2.7 eV on Mo)", "starting_structure": "a calculated one from the Alexandria database"}, "ground_state": {"method": "r²SCAN+U+rVV10", "program": "dft", "energy_above_hull_meV_per_atom": 31, "magnetic_order": "ferromagnetic", "kind_of_order_is_decided_in_this_method": false}, "notes_on_the_results": {"notes": ["The anisotropy is not settled, since second variation couldn't be solved, and self-consistent runs alone aren't made for an order of so low a symmetry. The finest k-mesh has 120 points, with a smearing of 0.05 eV.", "The remaining notes are on the crystal's structure and ground state.", "The crystal's relaxation began in space group C2/m with 11 atoms in the primitive cell, and didn't keep that symmetry.", "The magnetic order is undecided, since the lowest states are too close to rank with confidence.", "The gap depends on the order: in r²SCAN+U+rVV10 and on the same k-points, another state, with opposed spins and no net moment, has a gap that is 0.06 eV wider.", "The gap in r²SCAN+U+rVV10 may be too narrow, but a U on Mo or W can also open a gap in a crystal that is really a metal."]}, "run_times": {"this_calculation": ["r²SCAN single point with force-theorem magnetic anisotropy, stopped by an error (11 atoms, 64 k-points, spin-polarised): 16 s on 16 vCPUs (AMD EPYC).", "r²SCAN single point (11 atoms, 64 k-points, spin-polarised): 21 s on 4 vCPUs (AMD EPYC).", "r²SCAN single point (11 atoms, 120 k-points, spin-polarised): 11 s on 16 vCPUs (AMD EPYC).", "pymatgen, Ewald sums of magnetic dipoles: 1 s on 4 vCPUs (AMD EPYC).", "Together these used 8.7 vCPU-minutes."]}}